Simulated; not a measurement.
{"formula": "NaYSiO4", "space_group": "Pnma", "property": "refractive index and optical absorption", "method": {"name": "r²SCAN by independent particles, moved to HSE06's gap, without excitons, local fields, phonons or spin–orbit coupling", "program": "dft", "known_error": "In our tests on 54 crystals with direct gaps over 1.2 eV, it missed the refractive index measured below the gap by 3% on average, while Abbe numbers were about a quarter too high, and absorption near the edge was often only half the measured."}, "notes": ["The onsets share the error of HSE06's gap. In our tests on 19 crystals other than halides to which it gave over 6 eV, HSE06 missed the measured gap, mostly an edge of absorption, by 0.65 eV on average, and was usually too narrow.", "The remaining notes are on the crystal's structure and ground state.", "The gap in r²SCAN is typically 20 to 30% too narrow, by our tests."], "caution": "The crystal's structure or ground state is in some doubt; see the notes after the results.", "structure": {"cell": {"a": 11.157, "b": 6.413, "c": 5.125}, "sites": [["Na", "4a", 0, 0, 0], ["Y", "4c", 0.2197, 0.25, 0.499], ["Si", "4c", 0.401, 0.25, 0.9367], ["O", "4c", 0.038, 0.25, 0.6698], ["O", "4c", 0.388, 0.25, 0.2498], ["O", "8d", 0.1704, 0.552, 0.2971]], "relaxed_in": "r²SCAN", "starting_structure": "a measured one from the Crystallography Open Database"}, "values": {"refractive_index_at_long_wavelengths": 1.66, "electronic_permittivity": 2.77, "refractive_index_at_589_nm": 1.68, "refractive_index_at_589_nm_by_polarisation": {"along a": 1.7, "along b": 1.68, "along c": 1.67}, "birefringence_at_long_wavelengths": 0.03, "birefringence_at_589_nm": 0.033, "abbe_number": 60, "onset_of_direct_absorption_at_1_per_μm_eV": 6.74, "onset_above_band_gap_eV": 0.67, "onset_of_direct_absorption_at_10_per_μm_eV": 7.48, "direct_absorption_at_589_nm_per_μm": 0, "efficiency_of_an_ideal_solar_cell_0.5_μm_thick_by_direct_absorption_percent": 0.0}, "measured": ["Measured on NaYSiO4 (phase not stated): refractive index 1.832 (at 589 nm, middle principal value).", "Measured on NaYSiO4 (hexagonal): refractive index 1.832 (at 589 nm, in the basal plane).", "Measured on NaYSiO4 (hexagonal): refractive index 1.804 (at 589 nm, along c).", "Measured on NaYSiO4 (phase not stated): refractive index 1.804 (at 589 nm, least principal value)."], "ground_state": {"method": "r²SCAN", "program": "dft", "energy_above_hull_meV_per_atom": 0, "magnetic_order": "none"}, "notes_on_the_results": {"notes": ["Every transition is moved up by 1.10 eV, which makes the least direct gap 6.24 eV, as in HSE06. The band gap in HSE06 is 6.07 eV, and without phonons nothing is absorbed between the two.", "The transition across r²SCAN's least direct gap, at Γ, is forbidden or nearly so: its Kane energy 2|p|²/m is under 0.01 eV. The first transition at that point whose mean Kane energy is 1 eV or more lies 0.47 eV higher.", "Direct absorption that is under 1 per μm, but can still matter in a thick piece, begins at the least direct gap of 6.24 eV.", "Some polarisation reaches 1 per μm at 6.58 eV, and at 7.19 eV all of them do, a spread of 0.60 eV. By axis, it is first reached at 6.93 eV along a, 6.58 eV along b and 7.19 eV along c.", "Up to 13 eV, the mean ε₂, smoothed, has peaks of 3.0 at 8.9 eV and 3.6 at 10.6 eV.", "The remaining notes are on the crystal's structure and ground state.", "The crystal's relaxation began in space group Pna2_1 with 28 atoms in the primitive cell, and ended within 0.03 Å of the higher symmetry of space group Pnma.", "Learned potentials relaxed some other structures of this formula and put them higher, and DFT didn't calculate them, so one may still be lower."]}, "run_times": {"this_property": ["HSE06 single point with band energies (28 atoms, 18 k-points, bands at 6 k-points): 43 s on 16 vCPUs (AMD EPYC).", "r²SCAN single point with independent-particle optics, 2 runs (28 atoms, 48 k-points): 49 s (1 k-point for the optics, 72 empty bands) and 8.7 min (101 empty bands) on 4 vCPUs (AMD EPYC).", "Together these used 50 vCPU-minutes."]}}